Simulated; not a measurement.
{"formula": "Cu4O3", "space_group": "I4_1/amd", "property": "the gap in a hybrid made for molecules, with unscreened exchange at long range", "method": {"name": "a long-range corrected hybrid, starting from the crystal as relaxed in r²SCAN", "program": "dft", "settings": {"hybrid": "LC-wPBE"}, "run_in": "LC-ωPBE", "as_run": ["The DFT code calculated the crystal as relaxed in r²SCAN, with no atom moved and in its magnetic order, in LC-ωPBE, which has no exact exchange at short range and 100% at long range, on PBE."], "in_general": "CAM-B3LYP (Yanai et al., 2004) and LC-ωPBE (Vydrov and Scuseria, 2006) lack a crystal's screening. Spin–orbit coupling and zero-point motion are left out. Allowing for those, in our tests CAM-B3LYP's gaps were 1 to 3 eV too wide in semiconductors and main-group oxides, and LC-ωPBE's 4 to 5, reaching 5 and 7 with partly filled d shells. CAM-B3LYP was within about 1 eV in alkali halides and alkaline-earth fluorides. The DFT code gives the levels and the moments. Our own scripts find the band edges, taking levels between the k-mesh's points from a like hybrid of shorter range."}, "notes": ["The DFT code calculated the crystal as relaxed in r²SCAN, with no atom moved and in its magnetic order, in LC-ωPBE, which has no exact exchange at short range and 100% at long range, on PBE."], "structure": {"origin_choice": 2, "cell": {"a": 5.799, "c": 9.846}, "sites": [["Cu", "8c", 0, 0, 0], ["Cu", "8d", 0, 0, 0.5], ["O", "4a", 0, 0.75, 0.125], ["O", "8e", 0, 0.25, 0.1366]], "relaxed_in": "r²SCAN", "starting_structure": "a measured one from the Crystallography Open Database"}, "values": {"band_gap_by_LC-ωPBE_in_eV": 7.64}, "notes_on_the_results": {"notes": ["Band gap (LC-ωPBE): 7.64 eV, direct. That is in the zone of the magnetic cell, which is twice as large as the crystal's primitive cell and folds its bands. r²SCAN's own gap is 0.60 eV, and its least direct gap is 0.72 eV.", "Moments in LC-ωPBE: Cu1 0.71 (0.57 before) μB, with a net moment of 0.00 μB per formula unit."]}, "run_times": {"this_calculation": ["LC-ωPBE single point (28 atoms, 32 k-points, spin-polarised): 12 min on 16 vCPUs (AMD EPYC).", "The DFT code, double-range-separated hybrid single point with band energies (28 atoms, 32 k-points, bands at 1 k-point, spin-polarised): 3.7 min on 32 vCPUs (AMD EPYC).", "Together these used 5.3 vCPU-hours."]}}